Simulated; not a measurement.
{"formula": "MgB2O4", "space_group": "C2/c", "property": "surface energy and band edges", "of": {"face": "(1 1 0)", "termination": "O, with B at 0.13 Å beneath it as cut"}, "method": {"name": "r²SCAN on a slab, with HSE06 for the band edges that are marked so", "program": "dft", "known_error": "In our tests on ten faces, ionisation energies were on average 0.4 eV off in HSE06 and 0.8 in r²SCAN, and up to 1.1 and 1.7 too low (MgO), and seven faces' affinities 0.3 and 0.4 eV off on average, and up to 0.9 and 1.2; the surface energy is untested."}, "notes": ["The band edges are the crystal's own, and leave out the face's states in the gap.", "The cut breaks 8.6 B–O (1.52 Å) and 8.6 Mg–O (2.04 Å) bonds per nm², for the two new faces together.", "The slab is bare and stoichiometric. A learned potential (PET-OMat) chose its cut and starting positions, from which r²SCAN relaxed it, with its middle held. A reconstruction may have been missed.", "The remaining notes are on the crystal's structure and ground state.", "The gap in r²SCAN is typically 20 to 30% too narrow, by our tests."], "caution": "Some of these results are doubtful; see the notes after them.", "structure": {"cell": {"a": 9.274, "b": 5.597, "c": 4.439, "beta": 108.08}, "sites": [["Mg", "4e", 0, 0.1691, 0.25], ["B", "8f", 0.188, 0.392, 0.879], ["O", "8f", 0.1394, 0.4131, 0.538], ["O", "8f", 0.143, 0.151, 0.9774]], "relaxed_in": "r²SCAN", "starting_structure": "a calculated one from the Open Quantum Materials Database", "slab": {"atoms": 70, "thickness_A": 23.6, "surface_cell": {"a": 4.44, "b": 5.42, "gamma": 74.6}}}, "values": {"surface_energy_J_per_m2": 0.7, "ionisation_energy_eV": 7.81, "electron_affinity_eV": 0.17, "ionisation_energy_hse06_eV": 8.69, "electron_affinity_hse06_eV": -0.06, "gap_at_face_eV": 6.48, "empty_surface_states_below_conduction_bottom_eV": 1.16, "tensile_surface_stress_averaged_over_directions_N_per_m": 0.2, "outer_atoms_move_out_from_slab_middle_A": {"O": -0.03}}, "ground_state": {"method": "r²SCAN", "program": "dft", "energy_above_hull_meV_per_atom": 34, "magnetic_order": "none"}, "notes_on_the_results": {"notes": ["The lowest of the face's empty states lies only 1.34 eV under the vacuum level, and so may reach well outside the face.", "The gap is wider than any in our tests, so the band edges may be off by more than in those."]}, "run_times": {"this_property": ["The learned potential PET-OMat, first guess at the structure, which DFT may not use (14 atoms): 9 s on 4 vCPUs (AMD EPYC).", "The learned potential PET-OMat, screening and relaxations of candidate slabs, 3 runs (at most 128 atoms): from 94 s (1 face) to 6.4 min (15 faces) on 16 vCPUs, summing to 9.8 min.", "r²SCAN relaxation in a fixed cell (42 atoms, 12 k-points, cell with vacuum, 4 steps): 15 s on 4 vCPUs (AMD EPYC 9R45).", "r²SCAN single point (42 atoms, 20 k-points, cell with vacuum): 6 s on 16 vCPUs (AMD EPYC).", "r²SCAN single point, 2 runs (14 atoms, 120 k-points): 5 to 14 s each on 4 vCPUs (Intel Xeon).", "r²SCAN relaxation in a fixed cell, 5 runs (cell with vacuum): from 12 s (42 atoms, 12 k-points, 7 steps) to 31 s (112 atoms, 6 k-points, 5 steps) on 16 vCPUs (AMD EPYC), summing to 94 s.", "r²SCAN single point, 6 runs (cell with vacuum): from 10 s (70 atoms, 6 k-points) to 28 s (112 atoms, 12 k-points) on 16 vCPUs (AMD EPYC), summing to 1.9 min.", "r²SCAN single point, 3 runs: from 17 s to 42 s (both of those: 42 atoms, 9 k-points, cell with vacuum) on 4 vCPUs, summing to 91 s.", "r²SCAN single point with band energies, 3 runs (cell with vacuum): from 30 s (70 atoms, 20 k-points, bands at 33 k-points) to 58 s (112 atoms, 12 k-points, bands at 22 k-points) on 16 vCPUs (AMD EPYC), summing to 2.3 min.", "r²SCAN single point with band energies, 2 runs (14 atoms, bands at 1 k-point): 6 s (60 k-points) and 7 s (64 k-points) on 4 vCPUs (AMD EPYC).", "HSE06 single point with band energies (14 atoms, 60 k-points, bands at 1 k-point): 10 s on 16 vCPUs (AMD EPYC).", "HSE06 single point, 3 runs (cell with vacuum): from 24 s (42 atoms, 9 k-points) to 70 s (70 atoms, 6 k-points) on 16 vCPUs (AMD EPYC), summing to 2.1 min.", "Together these used 4.9 vCPU-hours.", "These runs were for 3 cuts of its faces together."]}}